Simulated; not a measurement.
{"formula": "Y2Mg2Fe", "space_group": "I4/mmm", "property": "Bader charges", "method": {"name": "r²SCAN, with Bader's analysis of the density", "program": "our DFT code", "known_error": "In our tests on over 100 crystals, our DFT code's and VASP's mean charges of an element differed by 0.01 e in the median, and by about 0.3 e at most, in perchlorates, where our DFT code's match a calculation with all the electrons."}, "notes": ["A Bader charge is not an oxidation state: in a salt it's usually smaller, and in an alloy it also counts how the atoms share the space.", "Our own script averages the atoms' charges, and gives any maximum of the density on a bond between two like atoms of a non-metal or metalloid to those atoms.", "Electrons between the atoms, as in an electride, count as an atom's unless the density has a maximum there.", "The remaining notes are on the crystal's structure and ground state.", "r²SCAN puts the magnetic metals Cr, Fe and Co too low in energy beside many of their compounds, so one that has been made can seem unstable, most of all where that element is among its competing phases.", "r²SCAN can give a metal moments that are too large, or that the real one lacks, and can choose the wrong order."], "structure": {"cell": {"a": 3.452, "c": 20.279}, "sites": [["Y", "4e", 0, 0, 0.4148], ["Mg", "4e", 0, 0, 0.2034], ["Fe", "2a", 0, 0, 0]], "relaxed_in": "r²SCAN", "starting_structure": "a guess, made by putting other elements into a known structure and scaling its cell"}, "values": {"mean_charges_e": {"Y": 1.22, "Mg": -0.35, "Fe": -1.74}, "mean_basin_volumes_Å3": {"Y": 19.7, "Mg": 26.8, "Fe": 27.8}}, "ground_state": {"method": "r²SCAN", "program": "our DFT code", "energy_above_hull_meV_per_atom": 112, "magnetic_order": "antiferromagnetic"}, "run_times": {"this_property": ["Our DFT code, r²SCAN single point with Bader charges (10 atoms, 392 k-points, spin-polarised): 56 s on 16 vCPUs (Intel Xeon)."]}}